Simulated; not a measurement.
{"material": "Co(0001) on KBr(001) (rock salt structure)", "family": "metal films on oxides and halides", "design": {"metal": "Co(0001)", "substrate": "KBr(001)"}, "interface": "Co(0001) on KBr(001) (rock salt structure)", "metal_structure": "hcp", "model": "A clean film on a clean face, at 0 K. It is strained to a common cell with at least six of its atoms to a layer, and never to a smaller one or a multiple of that, even where the two lattices match, so it usually meets the face at many different sites. The work of adhesion is the work to part them, or twice the metal's surface energy if that is less. The contact angle follows from it by the Young–Dupré equation.", "method": "r²SCAN+rVV10 with PAW at 450 eV, in the DFT code. The learned potential PET-MAD searched for the face's reconstruction and the film's placing, and DFT relaxed the lowest that it found, with the ceramic's lower half held and the film's outer layers rigid. There is no dipole correction. Each material's crystal and surface energy, and an insulator's band edges, were calculated once beforehand, and aren't among this design's timed runs.", "check_against_measurements": {"summary": "The work of adhesion was compared with published wetting, mostly read at second hand (Harding 1970, Ogino 1973, Li 1992, Gladkikh 2015, and others). Nearly all is of liquid drops, whose works were divided by 0.78, the median ratio of the liquids' measured tensions to the calculated surface energies. On 46 pairs, changes were 0.73 J/m² off, against 0.84 for predicting none, but changes of substrate alone were no better than predicting none, and Fe, Co and Ni on silica came out about 1 J/m² too low. So the least change is supported only for a change of metal. A single contact angle, fitted to all pairs, does better, at 0.60. Pairs that reacted in the laboratory were left out, though some are allowed here, such as Ti on MgO. The angle was not scored, and the height and the barrier are unchecked. Three pairs that were found later, on Y₂O₃ and BaTiO₃, were missed by 0.4 to 0.6 J/m², and leave those figures nearly as they are. Only 16 of the listed crystals were compared, so the rest are unchecked, as are films of Sb, Bi and compounds.", "properties": {"work of adhesion": {"bar": "missed, with an error in a change of 0.73 J/m² where at most 0.45 was allowed, and 73% of signs right where 80% were needed", "least_change_taken_as_resolved": "0.8 J/m²"}}, "failed": {"a work of adhesion's change between two substrates": "an error in a change of 0.68 J/m², against a bar of 0.45 and 0.60 for predicting no change"}}, "warnings": ["The pair was screened for reactions by a potential with no spin, which can miss this metal's."], "work_of_adhesion_J_per_m2": 0.46, "work_to_part_J_per_m2": 0.46, "work_to_part_before_sides_relax_J_per_m2": 0.54, "work_to_part_by_PET_MAD_J_per_m2": 0.39, "given_back_as_sides_relax_J_per_m2": {"film": 0.08, "ceramic": 0.0}, "contact_angle_degrees": 145, "metal_surface_energy_J_per_m2": 2.55, "ceramic_surface_energy_mean_of_both_faces_J_per_m2": 0.19, "first_layer_above_highest_ceramic_atom_angstrom": 2.9, "first_layer_to_nearest_ceramic_atom": {"Co–Br": {"least_angstrom": 2.76, "mean_angstrom": 3.49, "film_atoms": 21, "film_atoms_near_the_least": 4, "near_means_within_angstrom": 0.35}, "Co–K": {"least_angstrom": 3.3, "mean_angstrom": 3.6, "film_atoms": 21, "film_atoms_near_the_least": 13, "near_means_within_angstrom": 0.35}}, "in_the_top_angstrom_of_a_cell_of_the_bare_face": "1 Br and 1 K", "area_angstrom2": 106.8, "film_principal_strains": [0.0025, -0.0354], "angle_as_laid_between_film_shortest_in_plane_bond_and_face_shortest_repeat_degrees": 5.2, "k_mesh": [4, 2, 1], "electron_barrier_with_HSE06_edges_eV": 2.28, "ceramic_HSE06_gap_on_its_mesh_eV": 5.69, "barrier_range_over_the_middle_atoms_eV": 0.1, "barrier_definition": "The bulk's HSE06 conduction edge, lined up on the electrostatic potential at the slab's middle atoms, less the slab's r²SCAN+rVV10 Fermi level. The range is the span of those atoms' line-ups. That span is between single sites of a thin, relaxed slab, and isn't the mean's error. In 173 test designs the innermost atoms alone moved the mean by at most about 0.25 eV.", "bulk_HSE06_and_r2SCAN_edges_seconds_on_16_CPUs": 6, "crystals": ["KBr is indexed in Fm-3m, with a = 6.537 Å, as DFT relaxed it. It started from the Crystallography Open Database's entry 9008650, which PET-MAD relaxed first."], "structure_relaxed_by_PET_MAD": {"cell_angstrom": [[4.622, 4.622, 0.0], [-13.866, 9.244, 0.0], [0.0, 0.0, 26.437]], "elements": ["Br", "Br", "Br", "Br", "Br", "K", "K", "K", "K", "K", "Br", "Br", "Br", "Br", "Br", "K", "K", "K", "K", "K", "Br", "Br", "Br", "Br", "Br", "K", "K", "K", "K", "K", "Co", "Co", "Co", "Co", "Co", "Co", "Co", "Co", "Co", "Co", "Co", "Co", "Co", "Co", "Co", "Co", "Co", "Co", "Co", "Co", "Co", "Co", "Co", "Co", "Co", "Co", "Co", "Co", "Co", "Co", "Co", "Co", "Co", "Co", "Co", "Co", "Co", "Co", "Co", "Co", "Co", "Co", "Co", "Co", "Co", "Co", "Co", "Co", "Co", "Co", "Co", "Co", "Co", "Co", "Co", "Co", "Co", "Co", "Co", "Co", "Co", "Co", "Co", "Co", "Co", "Co", "Co", "Co", "Co", "Co", "Co", "Co", "Co", "Co", "Co", "Co", "Co", "Co", "Co", "Co", "Co", "Co", "Co", "Co"], "positions_angstrom": [[-6.933, 11.551, 5.5], [-2.311, 6.929, 5.5], [-6.933, 6.929, 5.5], [-11.555, 11.551, 5.5], [-2.311, 2.307, 5.5], [-9.242, 9.239, 5.517], [-4.62, 4.617, 5.517], [-4.62, 9.239, 5.517], [-9.242, 13.861, 5.517], [0.002, 4.617, 5.517], [-9.244, 9.244, 8.8], [-4.622, 4.622, 8.8], [-4.622, 9.244, 8.8], [0.0, 0.0, 8.8], [0.0, 4.622, 8.8], [-6.933, 11.555, 8.8], [-2.311, 6.933, 8.8], [-6.933, 6.933, 8.8], [2.311, 2.311, 8.8], [-2.311, 2.311, 8.8], [-6.917, 11.592, 11.907], [-2.445, 6.855, 12.315], [-7.124, 6.674, 12.365], [2.466, 2.596, 12.358], [-2.236, 2.398, 12.315], [-9.234, 9.283, 12.088], [-4.701, 4.524, 12.108], [-4.86, 9.106, 12.082], [-13.663, 9.402, 12.086], [0.026, 4.727, 12.107], [4.787, 7.366, 15.09], [3.701, 5.153, 15.109], [7.209, 7.57, 14.887], [3.474, 9.342, 15.11], [2.375, 7.139, 14.88], [5.872, 9.554, 15.107], [1.036, 9.118, 15.112], [-0.046, 6.932, 15.088], [-0.258, 11.118, 15.087], [-1.364, 8.91, 15.106], [2.161, 11.333, 14.879], [-1.582, 13.116, 15.101], [-2.675, 10.91, 14.889], [0.815, 13.309, 15.109], [-4.026, 12.879, 15.118], [-5.118, 10.67, 15.094], [-5.322, 14.833, 15.116], [-6.436, 12.656, 15.07], [-2.914, 15.062, 15.081], [-7.766, 14.605, 15.103], [-8.847, 12.428, 15.1], [4.747, 8.771, 16.987], [3.635, 6.57, 16.96], [7.166, 8.959, 16.957], [3.417, 10.753, 16.957], [2.326, 8.521, 16.966], [1.246, 6.354, 16.953], [1.028, 10.542, 16.948], [-0.095, 8.332, 16.99], [-0.31, 12.512, 16.991], [-1.422, 10.313, 16.956], [-2.513, 8.086, 16.966], [-1.626, 14.488, 16.982], [-2.73, 12.267, 16.97], [-3.806, 10.106, 16.941], [-4.046, 14.276, 16.98], [-5.157, 12.07, 16.991], [-5.394, 16.259, 16.966], [-6.477, 14.039, 16.983], [-7.578, 11.845, 16.988], [6.081, 6.797, 16.959], [-8.9, 13.834, 16.984], [4.805, 7.368, 18.933], [3.705, 5.167, 18.933], [7.226, 7.588, 18.933], [3.485, 9.349, 18.933], [2.384, 7.148, 18.933], [5.906, 9.569, 18.933], [1.064, 9.129, 18.933], [-0.037, 6.928, 18.933], [-0.257, 11.11, 18.933], [-1.357, 8.909, 18.933], [2.164, 11.33, 18.933], [-1.578, 13.091, 18.933], [-2.678, 10.89, 18.933], [0.844, 13.311, 18.933], [-3.999, 12.871, 18.933], [-5.099, 10.67, 18.933], [-5.319, 14.852, 18.933], [-6.42, 12.651, 18.933], [-2.898, 15.072, 18.933], [-7.74, 14.632, 18.933], [-8.841, 12.431, 18.933], [4.732, 8.762, 20.937], [3.632, 6.561, 20.937], [7.153, 8.982, 20.937], [3.411, 10.743, 20.937], [2.311, 8.542, 20.937], [1.21, 6.341, 20.937], [0.99, 10.523, 20.937], [-0.11, 8.322, 20.937], [-0.33, 12.504, 20.937], [-1.431, 10.303, 20.937], [-2.531, 8.102, 20.937], [-1.651, 14.485, 20.937], [-2.751, 12.284, 20.937], [-3.852, 10.083, 20.937], [-4.072, 14.265, 20.937], [-5.172, 12.064, 20.937], [-5.393, 16.246, 20.937], [-6.493, 14.045, 20.937], [-7.594, 11.844, 20.937], [6.053, 6.781, 20.937], [-8.914, 13.825, 20.937]]}, "structure_relaxed_by_DFT": {"cell_angstrom": [[4.622, 4.622, 0.0], [-13.866, 9.244, 0.0], [0.0, 0.0, 26.437]], "elements": ["Br", "Br", "Br", "Br", "Br", "K", "K", "K", "K", "K", "Br", "Br", "Br", "Br", "Br", "K", "K", "K", "K", "K", "Br", "Br", "Br", "Br", "Br", "K", "K", "K", "K", "K", "Co", "Co", "Co", "Co", "Co", "Co", "Co", "Co", "Co", "Co", "Co", "Co", "Co", "Co", "Co", "Co", "Co", "Co", "Co", "Co", "Co", "Co", "Co", "Co", "Co", "Co", "Co", "Co", "Co", "Co", "Co", "Co", "Co", "Co", "Co", "Co", "Co", "Co", "Co", "Co", "Co", "Co", "Co", "Co", "Co", "Co", "Co", "Co", "Co", "Co", "Co", "Co", "Co", "Co", "Co", "Co", "Co", "Co", "Co", "Co", "Co", "Co", "Co", "Co", "Co", "Co", "Co", "Co", "Co", "Co", "Co", "Co", "Co", "Co", "Co", "Co", "Co", "Co", "Co", "Co", "Co", "Co", "Co", "Co"], "positions_angstrom": [[-6.933, 11.551, 5.5], [-2.311, 6.929, 5.5], [-6.933, 6.929, 5.5], [-11.555, 11.551, 5.5], [-2.311, 2.307, 5.5], [-9.242, 9.239, 5.517], [-4.62, 4.617, 5.517], [-4.62, 9.239, 5.517], [-9.242, 13.861, 5.517], [0.002, 4.617, 5.517], [-9.244, 9.244, 8.8], [-4.622, 4.622, 8.8], [-4.622, 9.244, 8.8], [0.0, 0.0, 8.8], [0.0, 4.622, 8.8], [-6.933, 11.555, 8.8], [-2.311, 6.933, 8.8], [-6.933, 6.933, 8.8], [2.311, 2.311, 8.8], [-2.311, 2.311, 8.8], [-6.972, 11.585, 12.075], [-2.374, 6.94, 12.116], [-7.026, 6.884, 12.165], [2.324, 2.423, 12.153], [-2.308, 2.381, 12.111], [-9.288, 9.276, 11.999], [-4.667, 4.625, 12.007], [-4.715, 9.227, 12.001], [-13.85, 9.32, 12.0], [-0.01, 4.694, 12.007], [4.797, 7.363, 15.114], [3.699, 5.163, 15.132], [7.226, 7.575, 14.886], [3.492, 9.354, 15.131], [2.387, 7.136, 14.866], [5.903, 9.548, 15.128], [1.072, 9.116, 15.132], [-0.028, 6.927, 15.115], [-0.23, 11.114, 15.115], [-1.335, 8.92, 15.124], [2.181, 11.326, 14.86], [-1.546, 13.099, 15.104], [-2.652, 10.893, 14.877], [0.865, 13.312, 15.131], [-3.984, 12.869, 15.124], [-5.071, 10.673, 15.119], [-5.313, 14.85, 15.129], [-6.406, 12.646, 15.039], [-2.885, 15.073, 15.039], [-7.747, 14.619, 15.106], [-8.843, 12.424, 15.117], [4.78, 8.772, 17.076], [3.666, 6.571, 17.027], [7.198, 8.961, 17.027], [3.448, 10.752, 17.025], [2.359, 8.516, 17.018], [1.276, 6.356, 17.01], [1.06, 10.535, 17.016], [-0.06, 8.33, 17.078], [-0.282, 12.51, 17.067], [-1.392, 10.309, 17.02], [-2.48, 8.074, 17.011], [-1.606, 14.484, 17.034], [-2.701, 12.264, 17.0], [-3.781, 10.094, 17.025], [-4.011, 14.275, 17.047], [-5.132, 12.071, 17.042], [-5.361, 16.258, 17.022], [-6.448, 14.035, 17.037], [-7.544, 11.844, 17.013], [6.114, 6.797, 16.999], [-8.861, 13.835, 17.064], [4.804, 7.37, 19.109], [3.704, 5.169, 19.109], [7.225, 7.59, 19.109], [3.483, 9.351, 19.109], [2.383, 7.15, 19.109], [5.904, 9.571, 19.109], [1.062, 9.131, 19.109], [-0.038, 6.93, 19.109], [-0.258, 11.112, 19.109], [-1.359, 8.911, 19.109], [2.163, 11.332, 19.109], [-1.579, 13.093, 19.109], [-2.679, 10.892, 19.109], [0.842, 13.313, 19.109], [-4.0, 12.873, 19.109], [-5.1, 10.672, 19.109], [-5.32, 14.854, 19.109], [-6.421, 12.653, 19.109], [-2.899, 15.074, 19.109], [-7.742, 14.634, 19.109], [-8.842, 12.433, 19.109], [4.731, 8.764, 21.112], [3.63, 6.563, 21.112], [7.152, 8.984, 21.112], [3.41, 10.745, 21.112], [2.31, 8.544, 21.112], [1.209, 6.343, 21.112], [0.989, 10.525, 21.112], [-0.112, 8.324, 21.112], [-0.332, 12.506, 21.112], [-1.432, 10.305, 21.112], [-2.533, 8.104, 21.112], [-1.652, 14.487, 21.112], [-2.753, 12.286, 21.112], [-3.853, 10.085, 21.112], [-4.073, 14.267, 21.112], [-5.174, 12.066, 21.112], [-5.394, 16.248, 21.112], [-6.494, 14.047, 21.112], [-7.595, 11.846, 21.112], [6.051, 6.783, 21.112], [-8.916, 13.827, 21.112]]}, "notes_on_the_results": {"warnings": ["The ceramic itself would cleave for less than the work of adhesion, at 0.37 J/m²."]}, "run_times": ["search of a film's placings with PET-MAD (114 atoms): 59 s on 16 vCPUs (AMD EPYC).", "r²SCAN+rVV10 relaxation of a slab (114 atoms): 617 s on 60 vCPUs (AMD EPYC).", "r²SCAN+rVV10 relaxation of a slab, 4 runs (30 to 84 atoms): 36 to 1,423 s each on 16 vCPUs (AMD EPYC, Intel Xeon).", "r²SCAN+rVV10 levels of a slab (114 atoms): 145 s on 60 vCPUs (AMD EPYC)."]}